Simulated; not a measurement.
{"formula": "SrZrPd2", "space_group": "P4/mmm", "property": "optical response and colour of a metal", "method": {"name": "r²SCAN", "program": "dft", "known_error": "In our tests on 21 metals, its reflectance near 633 nm missed the measured one by 4 percentage points in the median, but by 19 to 28 in copper, TiN and AuAl₂, and in an earlier test by 38 in VN."}, "notes": ["The spectrum is that of independent particles, without local fields or spin–orbit coupling. The free electrons' damping isn't calculated, but taken as 0.1 eV. The transitions between bands are smeared by 0.1 eV, and their lifetimes, which would smooth peaks and dips, are left out.", "A reflectance is a flat surface's at normal incidence, and the colour is that of its mirror reflection in daylight. They and ε are means over polarisations. The film is free-standing and has that mean ε, and the sunlight is AM1.5G. The sphere is far smaller than the wavelength, and a value for a range is a mean over photon energy.", "The lowest plasmon is taken as the first energy at which ε₁ rises through zero with an ε₂ under 2, or under 5 if that zero is sharp. The strongest peak of energy loss can lie far higher. Over 8 eV ε₁ often grazes zero, so the plasmon can be many eV wide, and another zero could have counted. Its energy hasn't been tested against measurement."], "structure": {"cell": {"a": 3.445, "c": 7.445}, "sites": [["Sr", "1a", 0, 0, 0], ["Zr", "1b", 0, 0, 0.5], ["Pd", "2h", 0.5, 0.5, 0.3087]], "relaxed_in": "r²SCAN", "starting_structure": "a calculated one from the Alexandria database"}, "values": {"unscreened_plasma_energy_of_free_electrons_eV": 4.2, "least_unscreened_plasma_energy_over_polarisations_eV": 3.29, "polarisation_of_plasmon_and_onset": "across c", "lowest_plasmon_eV": 10.7, "interband_onset_eV": null, "reflectance_percent": {"450 nm": 42, "550 nm": 51, "633 nm": 57, "650 nm": 58}, "permittivity_at_633_nm": {"ε1": -3.7, "ε2": 15}, "interband_ε2": {"0.5 eV": 26, "0.75 eV": 38, "1 eV": 41, "1.25 eV": 20, "1.5 eV": 15, "2 eV": 14, "3 eV": 6.3, "5 eV": 10}, "plasmonic_quality_−ε1/ε2_at_633_nm": 0.25, "colour_CIELAB": {"L*": 77, "a*": 0, "b*": 10, "C*": 10}, "sunlight_absorbed_by_an_opaque_piece_percent": 44, "daylight_through_a_10_nm_film_percent": 35, "width_of_hyperbolic_range_eV": 0.0, "absorption_of_a_small_sphere_in_water_um2_per_um3": {"400 to 700 nm": 27, "700 to 1350 nm": 5.6}, "mean_interband_ε2_from_800_to_2500_nm": 29}, "ground_state": {"method": "r²SCAN", "program": "dft", "energy_above_hull_meV_per_atom": 40, "magnetic_order": "none"}, "notes_on_the_results": {"notes": ["The free electrons' plasma energy is 4.20 eV (4.6 across c and 3.3 along c). The plasmon is given for light polarised across c, where the crystal conducts best. That polarisation's ε₁ first rises through zero at 0.78 eV, but with an ε₂ of 56 that is too damped to count as a plasmon. The lowest zero that is sharp, or has little loss, is the plasmon at 10.70 eV.", "Up to 8 eV, the mean ε₂ of the transitions between bands has local peaks of 47 at 0.9 eV and 11 at 4.9 eV. For light polarised across c, the ε₂ of the transitions between bands is already over 1 at 0.3 eV, the lowest energy that is looked at, so no onset is given. A clear window, in which it stays under 1 just above the plasmon, is looked for only where the plasmon lies under 5 eV.", "At 633 nm, by axis, ε is −5.8 + 10i across c and 0.41 + 23i along c.", "Between 0.5 and 5 eV, a small sphere of it in water absorbs with its most prominent peak at 2.85 eV, where its cross-section for each volume is 39 μm² per μm³ and ε is −0.89 + 6.4i for the polarisation that absorbs most. By 5 eV that cross-section has risen further, to 49. The sphere's plasmon needs ε₁ near −3.5 and a small ε₂.", "From 0.81 eV to 1.98 eV, ε₁ is negative for one polarisation and positive for another, and that is the widest of several such stretches. But to count as hyperbolic it has to be larger in size than ε₂ in both, and no such range is 0.05 eV wide. Within that stretch it comes nearest at 1.48 eV, where ε is −13 + 15i across c and 12 + 16i along c."]}, "run_times": {"this_property": ["r²SCAN single point with independent-particle optics (4 atoms, 648 k-points, 324-point k-mesh for the optics, 76 bands, k·p interpolation between the k-points): 61 s on 4 vCPUs (Intel Xeon)."]}}